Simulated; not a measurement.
{"formula": "C4H6N4", "space_group": "C2/c", "property": "effective masses", "method": {"name": "r²SCAN+rVV10 without spin–orbit coupling or phonons, as the bare bands' conductivity masses, averaged over each edge's carriers at 300 K", "program": "The DFT code and BoltzTraP2 26.3.1"}, "notes": ["A carrier's mass is the harmonic mean over directions.", "The distance to the next band is the least at one k-point, among the states within 0.1 eV of the edge.", "Coordinates of k are in the reciprocal axes of the conventional cell.", "The remaining notes are on the crystal's structure and ground state.", "In a crystal of molecules, the gap in r²SCAN+rVV10 was typically 35 to 45% narrower than by G₀W₀ in our tests."], "structure": {"cell": {"a": 7.491, "b": 14.616, "c": 8.874, "beta": 103.96}, "sites": [["C", "8f", 0.0336, 0.2123, 0.3282], ["C", "8f", 0.0511, 0.4617, 0.8243], ["C", "8f", 0.064, 0.1269, 0.4054], ["C", "8f", 0.1035, 0.3763, 0.8975], ["H", "8f", 0.062, 0.2756, 0.3931], ["H", "8f", 0.0942, 0.4748, 0.3854], ["H", "8f", 0.0964, 0.0639, 0.6102], ["H", "8f", 0.1031, 0.1798, 0.6186], ["H", "8f", 0.2235, 0.0688, 0.9134], ["H", "8f", 0.2279, 0.1854, 0.9144], ["N", "8f", 0.0313, 0.0485, 0.3279], ["N", "8f", 0.0523, 0.2978, 0.8239], ["N", "8f", 0.1324, 0.1229, 0.5634], ["N", "8f", 0.2031, 0.3737, 0.0485]], "relaxed_in": "r²SCAN+rVV10", "starting_structure": "a measured one from the Crystallography Open Database"}, "values": {"electron_mass_mₑ": 3.5, "electron_masses_by_direction_mₑ": {"at 14° from [10−1]": 1.9, "at 4° from [101]": 5.0, "along b": 7.1}, "electron_density_of_states_mass_mₑ": 5.8, "effective_density_of_conduction_states_at_300_K_per_cm3": 3.5e+20, "conduction_bottom_at": "near k = (0, 0.51, 0)", "distance_to_the_next_conduction_band_eV": 0.0, "hole_mass_mₑ": 4.2, "hole_masses_by_direction_mₑ": {"at 5° from [101]": 1.9, "along b": 11, "at 15° from [10−1]": 11}, "hole_density_of_states_mass_mₑ": 5.1, "effective_density_of_valence_states_at_300_K_per_cm3": 2.9e+20, "valence_top_at": "Γ", "distance_to_the_next_valence_band_eV": 0.01}, "ground_state": {"method": "r²SCAN+rVV10", "program": "dft", "energy_above_hull_meV_per_atom": 179, "magnetic_order": "none"}, "notes_on_the_results": {"notes": ["The remaining notes are on the crystal's structure and ground state.", "Its volume ends 6% smaller than in the measured structure from which it began. The calculation leaves out thermal and zero-point expansion."], "on_the_method": {"known_error": "We have no test on crystals of molecules or on bands as narrow as its electrons' and holes', whose masses depend strongly on the functional, and whose real carriers often hop as small polarons."}}, "run_times": {"this_property": ["r²SCAN+rVV10 single point with band energies, 6 runs (56 atoms, 3×3×3 k-mesh): from 8 s (bands at 1 k-point) to 2.0 min (bands at 320 k-points) on 16 vCPUs (Intel Xeon), summing to 4.6 min.", "BoltzTraP2, band interpolation and Boltzmann transport (56 atoms, 8 bands, 513 irreducible k-points): 4 s on 4 vCPUs (AMD EPYC).", "Together these used 74 vCPU-minutes."]}}